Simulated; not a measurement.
{"material": "amorphous Al₄₈Si₂₄B₁₉Zr₉ oxide", "nominal_atomic_percent": {"Al": 18.01, "B": 7.13, "O": 62.48, "Si": 9.01, "Zr": 3.38}, "how_its_cells_were_made": "The learned potential PET-MAD-S 1.6 cooled 6 melts of about 100 atoms (starting temperature 3900 to 4500 K) at 110 to 120 K/ps, with its pressure corrected to DFT's, to 45% of their starting temperature, and then to 300 K in a few ps. VASP, in r²SCAN+rVV10 without spin, then relaxed each glass's atoms and volume at 0 K. Springs kept the hot anions from pairing. So fast a quench leaves more disorder than a real glass has, and the composition may really crystallise or unmix.", "cell": "Number 6 of 6. One cell's values scatter about the glass's.", "atoms_in_the_cell": {"Al": 19, "B": 7, "O": 63, "Si": 9, "Zr": 3}, "structure": {"method": "A learned potential's quench, last relaxed in r²SCAN+rVV10 by our DFT code.", "cubic_cell_side_angstrom": 10.933, "positions_angstrom": {"Al": [[4.72, 8.84, 1.73], [8.57, 5.15, 6.4], [0.12, 7.03, 9.17], [0.62, 0.29, 10.15], [4.51, 6.64, 6.16], [7.91, 6.55, 3.06], [1.09, 10.91, 6.52], [9.78, 9.97, 8.31], [1.5, 7.69, 6.42], [8.57, 1.32, 9.92], [6.69, 10.89, 8.19], [8.7, 10.48, 5.92], [8.07, 2.09, 4.06], [7.36, 9.59, 3.61], [1.37, 9.87, 1.98], [2.44, 8.69, 10.82], [5.51, 0.23, 10.77], [0.72, 4.81, 6.96], [2.42, 5.41, 4.42]], "B": [[2.22, 9.75, 8.31], [1.68, 2.61, 8.02], [3.91, 1.98, 9.4], [4.37, 1.07, 5.1], [1.47, 0.93, 3.79], [1.11, 3.05, 0.36], [2.72, 6.41, 10.28]], "O": [[4.66, 7.21, 2.19], [3.74, 7.27, 10.61], [6.92, 9.92, 5.36], [4.45, 10.79, 5.73], [4.54, 6.86, 7.89], [9.85, 0.09, 9.74], [0.88, 3.65, 8.24], [0.87, 1.86, 10.68], [10.67, 8.59, 8.66], [8.16, 10.08, 7.63], [0.24, 8.87, 2.78], [4.37, 0.73, 9.54], [8.72, 2.0, 8.32], [9.48, 2.97, 3.6], [2.76, 6.7, 5.61], [9.56, 6.99, 3.75], [7.04, 7.4, 9.59], [3.03, 9.18, 9.2], [7.38, 8.12, 2.73], [2.08, 9.32, 6.99], [5.25, 9.42, 0.1], [5.04, 8.15, 5.49], [7.66, 4.84, 9.9], [1.51, 7.12, 10.32], [8.37, 6.31, 7.63], [2.05, 4.21, 5.81], [2.96, 9.14, 1.57], [10.24, 4.85, 5.92], [4.66, 4.8, 1.02], [0.93, 6.44, 7.63], [9.66, 6.24, 9.9], [10.34, 10.6, 6.72], [2.82, 2.25, 8.6], [1.1, 9.86, 0.2], [0.97, 5.36, 3.53], [3.75, 2.13, 5.72], [1.59, 2.3, 4.09], [0.14, 4.0, 0.5], [6.27, 5.46, 3.05], [8.41, 1.35, 5.68], [5.57, 9.92, 2.88], [1.4, 0.56, 2.51], [2.86, 5.12, 10.01], [2.4, 3.3, 0.82], [6.4, 1.39, 7.28], [1.41, 10.85, 8.53], [0.26, 8.16, 5.36], [3.75, 5.02, 3.45], [5.5, 1.13, 1.29], [6.67, 3.13, 4.19], [7.67, 3.72, 6.64], [9.12, 9.57, 4.38], [5.59, 9.56, 7.72], [8.77, 5.29, 2.07], [8.63, 2.43, 0.28], [7.36, 0.61, 3.22], [5.4, 5.25, 5.6], [1.4, 1.86, 6.77], [1.53, 0.06, 4.84], [7.91, 5.47, 4.74], [4.76, 1.29, 3.83], [7.05, 0.33, 9.87], [4.48, 3.01, 10.09]], "Si": [[5.75, 0.61, 2.76], [10.32, 8.4, 4.04], [4.75, 5.66, 2.38], [5.46, 9.56, 6.04], [7.78, 2.19, 7.04], [6.44, 4.66, 4.54], [3.62, 4.03, 0.06], [2.24, 2.6, 5.52], [8.11, 6.23, 9.22]], "Zr": [[5.19, 8.03, 9.25], [10.09, 4.83, 3.72], [9.1, 4.31, 0.31]]}}, "density": {"method": "The volume that VASP's r²SCAN+rVV10 gave after the learned potential's quench.", "known_error": "It was 4% from the measured density (root mean square) in 45 oxide glasses and dense films.", "g_per_cm3": 2.7}, "thermal_conductivity": {"method": "Calculated by the harmonic theory of Allen and Feldman, in r²SCAN+rVV10 without spin, by our plane-wave PAW DFT code. That relaxed the cell's atoms again at its volume, to 0.003 eV/Å, and found its force constants by perturbation theory, at 500 eV and Γ. They were interpolated to 4×4×4 wavevectors, with the long-ranged forces of the Born charges. A mode's diffusivity sums its couplings to the others by the heat flux, and we gave that sum's delta function a Gaussian's standard deviation of 1.5 meV, which is four spacings of the lower half of the modes. The modes have Bose–Einstein statistics, and the structure is frozen at every temperature. Anharmonicity, the long free paths of sound waves, any electrons' heat and a film's interfaces are left out.", "known_error": "It usually reads low, and it failed its check on films. For about 55 bulk oxide glasses at room temperature, it gave a median 0.8 of the measured value, and 0.65 to 1.1 for eight in ten. About a quarter of those were measured as diffusivities, which we multiplied by our own heat capacities. For 19 oxide and nitride films the median was 0.8 too, but that range was 0.5 to 1.6, and it predicted the changes between one laboratory's films no better than assuming none. In–Zn and In–Ga–Zn oxides read 0.45 to 0.75, and no oxide of Hf or Zr could be checked. Other temperatures are nearly unchecked, and the cold values can be much lower still, as Si₃N₄'s was at 100 K.", "at_300_k_w_per_m_k": 0.856, "along_x_y_and_z_at_300_k_w_per_m_k": [0.831, 0.924, 0.812], "by_temperature_w_per_m_k": {"100 K": 0.4, "150 K": 0.571, "200 K": 0.696, "250 K": 0.787, "300 K": 0.856, "400 K": 0.948, "500 K": 1.0, "600 K": 1.04}}, "dielectric_response": {"method": "Perturbation theory in r²SCAN+rVV10 by our DFT code, on a shifted 2×2×2 mesh, with the ions' part from the harmonic modes at Γ. One soft mode can dominate that part in a cell.", "known_error": "These weren't themselves checked against measurements. In 356 oxide cells both constants were a median 2% above those of a method in VASP, whose static constant erred by about 25% against measured oxides. That one was 1.6 to 1.8 times too high for five of nine films with much La or Zr, and only 0.4 to 0.6 of the four highest measured constants, those of Nb₂O₅, SrTa₂O₆, LaLuO₃ and a bismuth borate.", "electronic_dielectric_constant": 2.52, "static_dielectric_constant": 5.6, "mean_born_charges_e": {"Al": 2.72, "B": 2.23, "O": -1.73, "Si": 3.19, "Zr": 4.22}}, "run_times": ["r²SCAN+rVV10 relaxation, perturbation theory with a field and Allen–Feldman sums in our DFT code (101 atoms): 395 s on 16 vCPUs (AMD EPYC)."]}